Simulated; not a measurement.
{"material": "amorphous Si₇₂Al₁₉B₉ oxynitride with 65% N", "family": "silicate glasses and oxynitrides", "design": {"base": "Si", "second": "Al", "second_percent": 19, "third": "B", "third_percent": 9, "fourth": null, "fourth_percent": 0, "nitrogen": 65}, "nominal_atomic_percent": {"Al": 7.9, "B": 3.74, "N": 37.96, "O": 20.44, "Si": 29.95}, "method": "One cell of this glass, which learned potentials quenched from the melt and DFT then relaxed. One cell's values scatter about the glass's. Springs kept the hot anions from pairing. So fast a quench leaves more disorder than a real glass has, and the composition may really crystallise or unmix. VASP then calculated the cells in r²SCAN+rVV10 at one k-point, without spin. A cell counts as relaxed if no force is over 0.15 eV/Å. A learned potential proposes how the ions follow a strain or a field, and directions in which it slides are pinned. That can leave one cell's modulus a fifth too high. The moduli are Voigt's averages, an upper bound. Neighbours are counted within 1.32 times the cation's usual distance to its three nearest anions, and their means are over the cations. The mean bond length averages each kind of bond's median. The formation energy is from the elements' crystals and molecules, whose runs had their own cutoff and k-meshes, with no correction. The electrons' responses are plain r²SCAN's. The spectrum is of independent electrons on a finer mesh, with the empty bands raised by HSE06's shift. Tauc's line is fitted where α is 30,000 to 200,000 per cm, and no gap is given where it ends well below the cells' lowest transitions. The index is at 633 nm, from ε∞ in a finite field, with that spectrum's dispersion.", "check_against_measurements": {"summary": "Against measurements on dense films and bulk glasses of oxides and oxynitrides, this method's mean error, and its root-mean-square error in a change, were: density 1% low and 5% (45 cases); Young's modulus 18% low and 21% (29 cases); index 1% high and 3% (34 cases); dielectric constant κ 3% low and 37% (76 cases); Tauc gap 13% low and 23% (31 cases, and 1 with no value). Over amorphous materials of all sorts, they were 1% high and 2% for 50 bond lengths, and 1% high and 13% for 53 coordination numbers. No formation energy or thermal conductivity was compared.", "properties": {"density": {"bar": "met", "least_change_taken_as_resolved": "12%"}, "Young's modulus": {"bar": "missed, with an error in a change of 21% (23% among films), against a bar of 11% and 64% for predicting no change", "least_change_taken_as_resolved": "26%"}, "refractive index": {"bar": "missed, with an error in a change of 4.1% among films, against a bar of 3.5% and 19% for predicting no change", "least_change_taken_as_resolved": "7%"}, "dielectric constant κ": {"bar": "missed, with an error in a change of 37% (45% among films), against a bar of 15% and 90% for predicting no change", "least_change_taken_as_resolved": "57%"}, "Tauc gap": {"bar": "missed, with an error in a change of 23%, against a bar of 9% and 39% for predicting no change", "least_change_taken_as_resolved": "26%"}, "mean bond length": {"bar": "missed, with an error in a change of 2.7% among films, against a bar of 2% and 22% for predicting no change", "least_change_taken_as_resolved": "4%"}, "mean coordination number": {"bar": "missed, with an error in a change of 13% (15% among films), against a bar of 10% and 69% for predicting no change", "least_change_taken_as_resolved": "17%"}}}, "caution": "Some of these results are doubtful; see the notes after them.", "atoms_in_the_cell": {"Al": 8, "B": 4, "N": 40, "O": 20, "Si": 31}, "density_g_per_cm3": 2.994, "youngs_modulus_gpa": 210.838, "mean_coordination": 3.953, "mean_bond_length_angstrom": 1.723, "formation_energy_ev_per_atom": -1.653, "bulk_modulus_gpa": 152.394, "shear_modulus_gpa": 83.045, "failures": [], "structure_from_the_learned_potential": {"cubic_cell_side_angstrom": 10.373, "positions_angstrom": {"Al": [[6.918, 2.342, 1.735], [7.446, 5.108, 2.573], [0.015, 6.362, 1.65], [5.215, 1.792, 6.383], [3.207, 6.211, 4.06], [7.282, 8.58, 8.127], [7.473, 8.387, 2.327], [8.017, 0.168, 0.215]], "B": [[0.225, 10.243, 4.687], [3.658, 9.667, 6.368], [9.586, 7.289, 9.409], [1.048, 4.13, 7.369]], "N": [[10.103, 3.297, 0.834], [5.284, 2.154, 2.572], [4.607, 6.122, 5.333], [9.912, 6.138, 10.249], [0.208, 2.66, 3.754], [4.802, 8.817, 5.995], [6.676, 1.548, 7.541], [7.917, 4.812, 6.886], [2.655, 4.767, 9.358], [2.291, 4.645, 4.405], [0.722, 10.27, 3.386], [7.236, 8.964, 4.037], [3.787, 0.594, 6.948], [8.542, 7.246, 8.445], [8.126, 4.03, 9.262], [7.043, 4.839, 4.361], [1.44, 3.131, 6.354], [4.577, 3.323, 5.531], [6.402, 4.154, 1.241], [9.008, 2.204, 6.586], [7.121, 1.693, 0.079], [9.52, 0.298, 1.246], [3.873, 7.521, 2.921], [4.835, 0.46, 9.505], [7.54, 9.576, 6.406], [4.373, 6.209, 0.527], [9.278, 5.226, 2.573], [1.559, 8.757, 1.411], [4.711, 5.003, 3.061], [1.497, 6.958, 4.607], [1.525, 5.526, 7.049], [5.918, 8.225, 9.346], [10.347, 3.931, 8.315], [10.073, 8.993, 5.215], [2.045, 9.855, 8.972], [3.821, 8.894, 0.533], [5.252, 3.212, 9.207], [4.065, 6.741, 8.002], [3.465, 3.66, 0.99], [2.849, 1.867, 4.063]], "O": [[3.807, 10.149, 2.913], [1.525, 1.52, 1.541], [1.731, 5.823, 1.616], [8.206, 2.785, 2.757], [0.136, 1.162, 9.472], [6.621, 6.807, 2.131], [9.795, 10.236, 7.497], [2.801, 2.096, 9.02], [2.348, 9.103, 6.165], [9.937, 4.871, 5.253], [5.474, 0.704, 4.819], [10.205, 8.609, 9.588], [6.699, 9.515, 1.088], [9.35, 8.145, 2.135], [6.506, 7.068, 7.08], [8.518, 6.967, 5.351], [6.302, 5.654, 9.177], [7.877, 10.095, 8.888], [0.587, 0.838, 5.529], [2.014, 7.217, 9.418]], "Si": [[0.075, 2.374, 5.57], [7.512, 6.002, 7.987], [8.344, 5.35, 5.322], [5.046, 6.799, 9.427], [5.357, 4.726, 4.754], [2.839, 3.255, 5.157], [9.74, 4.436, 9.876], [8.771, 3.546, 7.676], [6.554, 4.101, 9.914], [2.268, 8.637, 10.166], [0.076, 9.443, 1.986], [5.311, 9.427, 10.331], [4.811, 3.673, 1.979], [8.433, 8.557, 5.232], [4.336, 1.174, 3.544], [6.037, 1.639, 9.143], [1.395, 1.538, 3.181], [1.209, 8.321, 5.391], [6.161, 9.588, 5.24], [4.915, 7.15, 6.559], [3.584, 3.347, 9.657], [3.22, 8.849, 2.119], [4.948, 6.492, 2.132], [3.32, 0.612, 8.603], [0.313, 10.038, 8.804], [9.636, 3.548, 2.549], [2.859, 5.258, 0.63], [8.248, 0.655, 7.314], [2.505, 6.091, 8.307], [1.135, 5.435, 5.335], [0.142, 1.633, 0.646]]}}, "structure_relaxed_by_dft": {"cubic_cell_side_angstrom": 10.369, "positions_angstrom": {"Al": [[6.908, 2.345, 1.737], [7.433, 5.109, 2.565], [10.367, 6.36, 1.66], [5.221, 1.785, 6.38], [3.209, 6.193, 4.062], [7.287, 8.576, 8.124], [7.48, 8.379, 2.316], [8.02, 0.174, 0.218]], "B": [[0.24, 10.239, 4.705], [3.657, 9.671, 6.341], [9.584, 7.283, 9.408], [1.055, 4.134, 7.383]], "N": [[10.104, 3.298, 0.837], [5.277, 2.158, 2.57], [4.605, 6.116, 5.337], [9.892, 6.138, 10.256], [0.203, 2.654, 3.77], [4.809, 8.82, 5.981], [6.679, 1.551, 7.54], [7.893, 4.81, 6.873], [2.662, 4.771, 9.344], [2.294, 4.631, 4.405], [0.729, 10.26, 3.399], [7.24, 8.966, 4.022], [3.783, 0.6, 6.934], [8.552, 7.244, 8.432], [8.117, 4.03, 9.26], [7.031, 4.822, 4.348], [1.445, 3.129, 6.369], [4.58, 3.316, 5.529], [6.392, 4.153, 1.243], [9.008, 2.203, 6.592], [7.123, 1.705, 0.079], [9.523, 0.302, 1.25], [3.87, 7.52, 2.934], [4.827, 0.46, 9.497], [7.536, 9.574, 6.397], [4.368, 6.209, 0.53], [9.264, 5.222, 2.59], [1.566, 8.765, 1.415], [4.696, 5.009, 3.062], [1.492, 6.936, 4.598], [1.517, 5.532, 7.046], [5.924, 8.223, 9.343], [10.337, 3.945, 8.312], [10.065, 8.984, 5.211], [2.051, 9.844, 8.95], [3.825, 8.883, 0.535], [5.245, 3.208, 9.212], [4.061, 6.752, 7.991], [3.449, 3.665, 0.99], [2.849, 1.859, 4.07]], "O": [[3.817, 10.144, 2.914], [1.529, 1.523, 1.552], [1.717, 5.837, 1.611], [8.205, 2.77, 2.75], [0.148, 1.159, 9.474], [6.618, 6.806, 2.126], [9.78, 10.228, 7.496], [2.799, 2.099, 9.007], [2.364, 9.085, 6.134], [9.927, 4.846, 5.27], [5.481, 0.707, 4.812], [10.219, 8.608, 9.59], [6.702, 9.51, 1.087], [9.352, 8.137, 2.128], [6.504, 7.082, 7.08], [8.509, 6.952, 5.325], [6.293, 5.655, 9.165], [7.868, 10.094, 8.892], [0.61, 0.838, 5.543], [2.009, 7.213, 9.421]], "Si": [[0.085, 2.368, 5.581], [7.509, 6.004, 7.976], [8.332, 5.334, 5.308], [5.033, 6.806, 9.424], [5.353, 4.722, 4.752], [2.838, 3.247, 5.169], [9.733, 4.436, 9.875], [8.758, 3.553, 7.669], [6.543, 4.103, 9.909], [2.261, 8.64, 10.162], [0.085, 9.445, 1.993], [5.308, 9.423, 10.322], [4.793, 3.676, 1.982], [8.434, 8.545, 5.222], [4.333, 1.178, 3.542], [6.038, 1.635, 9.143], [1.392, 1.532, 3.192], [1.205, 8.302, 5.383], [6.167, 9.581, 5.223], [4.913, 7.157, 6.55], [3.576, 3.346, 9.657], [3.224, 8.845, 2.121], [4.941, 6.5, 2.133], [3.316, 0.614, 8.587], [0.32, 10.033, 8.792], [9.633, 3.546, 2.561], [2.846, 5.266, 0.626], [8.243, 0.652, 7.307], [2.503, 6.101, 8.297], [1.131, 5.422, 5.329], [0.148, 1.635, 0.651]]}}, "notes_on_the_results": {"known_limit": "Over the 6 cells of amorphous Si₇₂Al₁₉B₉ oxynitride with 65% N, 2 of the 23 B atoms have only two neighbours. The learned potential's fast quench often leaves such atoms, so boron's coordination here, and the properties that depend on it, needn't be a real glass's."}, "run_times": ["melt and quench on the learned potential PET-MAD-S 1.6 (with VASP's single points, to correct its pressure), 6 runs (101 to 103 atoms): 5,197 to 7,774 s each on 4 vCPUs (AMD EPYC).", "r²SCAN+rVV10 relaxation in VASP, 6 runs (101 to 103 atoms): 205 to 493 s each on 16 vCPUs (AMD EPYC, Intel Xeon).", "r²SCAN response to a field in VASP, 4 runs (101 atoms): 364 to 799 s each on 16 vCPUs (AMD EPYC, Intel Xeon).", "r²SCAN+rVV10 force constants in VASP, 4 runs (101 atoms): 361 to 747 s each on 16 vCPUs (AMD EPYC, Intel Xeon).", "r²SCAN+rVV10 elastic constants in VASP, 6 runs (101 to 103 atoms): 484 to 792 s each on 16 vCPUs (AMD EPYC, Intel Xeon).", "HSE06 levels in VASP, 4 runs (101 atoms): 72 to 131 s each on 16 vCPUs (AMD EPYC, Intel Xeon).", "r²SCAN optical spectrum in VASP, 4 runs (101 atoms): 429 to 591 s each on 16 vCPUs (AMD EPYC, Intel Xeon)."]}